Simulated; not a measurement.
{"step": "SiH3Cl* → SiH3* + Cl*", "covered_by": "PF3*, 5 in the cell, or 4.3 a nm²", "face": "CoSi(100)", "about": "Part of a network of reactions for the thermal atomic layer deposition of CoSi on itself. The slab was cut from the crystal at rev-vdW-DF2's lattice (a = 4.419 Å), and is 7.5 Å thick, with its lowest 50% of atoms held and Co and Si outermost. In rev-vdW-DF2 it had the lowest surface energy, by only 1 to 3%, of 29 endings of 6 low-index faces that aren't polar, each in its smallest cell, at chemical potentials midway between those of the film's equilibria with its two neighbouring solids. In rev-vdW-DF2's tests of this slab with Cl, CO and an adatom, a finer k-mesh than the energies' moved an energy of adsorption by up to 0.008 eV (0.5%), a wider cell (where the site was the same) by 0.005 eV (0.3%), and more held layers by 0.01 eV (0.7%), where the percentages are of those energies' mean size. The clean slab has no moment in rev-vdW-DF2, but r²SCAN+rVV10 has a magnetic state that is 20 meV an atom lower, which isn't used.", "method": "Plane-wave PAW DFT in our DFT code. rev-vdW-DF2 made the structures and vibrations, from starts that learned potentials proposed, and r²SCAN+rVV10, optB88-vdW and RPBE are single points on those structures. optB88-vdW is close kin to rev-vdW-DF2, so their agreement shows little. RPBE has no dispersion, so it binds large fragments too weakly, to the slab and to each other. A star marks what is adsorbed. Energies are electronic, with no zero-point energy unless they say so. PET-MAD ran with D3 dispersion. The slab is Co48Si48, with its lowest 48 atoms held, in a cell of 1.17 nm² by 25 Å, with a dipole correction. Its k-mesh is 2×2 shifted for structures and 3×3 for energies, which are extrapolated from a Gaussian smearing of 0.2 eV. Each energy had a search for lower electronic states. rev-vdW-DF2's also tested for a magnet, and the other methods have spin only where it found one. In a bond or a structure the slab's atoms are marked (s) and the layer's (l), and z is from the slab's highest atom under the layer alone. Atoms count as bonded within 1.22 times the sum of their covalent radii plus 0.1 Å, and hollows of different stacking aren't told apart. Wavenumbers are with the slab held still, so by the reduced mass the stretch of a bond to one of its atoms is too low, by up to about half where that atom is much the lighter. The layer is held still too, so the stretch of a heavy atom's bond to one of its light atoms can be several times too low. The layer's copies are spectators, and whatever the equation names is added to them. Every structure has that same count, which stay whole on the slab but are arranged anew, and its energy is taken against the layer alone, as its own search arranged it, which needn't be the lowest way. What is added can squeeze the spectators into the rest of a small cell, which can cost more than on a wide face at this coverage. Only a metal atom that is added, bare or in a complex, may bond to spectators, and not if one of its ligands is their like. Any other bond to one counts as another species, and so as another step. Whether such a layer would form, or last at a process's temperature, isn't tested here. Each reactant and product is at its lowest found, in a cell of its own with the whole layer. But SiH3Cl* was sought by landing the free molecule, so a lower form may lie behind a barrier. A path may pass through such a form, and the values still count from the given one.", "the_layer_alone_in_rev-vdW-DF2": {"copies_by_their_bonds": {"P to 1 Co": 5}}, "search": "The learned potential PET-MAD began 18 scans and 40 guesses with the bonds half made, tried tops in 64 further arrangements of the spectators, and refined the lowest. DFT tried 1 of its lowest paths, and a lower one may exist. Moves between sites, of the spectators too, are taken to be faster than the step.", "known_errors": ["Against 15 barriers of small molecules on Ru, Rh, Ir and NiAl, derived from measurements (three are those of functionals that match molecular beams, one of them RPBE), the mean absolute error was 0.41 eV (46% of the mean size) in rev-vdW-DF2, 0.50 (55%) in r²SCAN+rVV10, 0.35 (39%) in optB88-vdW and 0.16 (18%) in RPBE. On average rev-vdW-DF2 put the 7 from the gas 0.56 eV (77%) too low, the 5 splittings on the surface 0.29 eV (31%) too low and the 3 recombinations 0.28 eV (22%) too high. In rev-vdW-DF2, 29 differences between them of over 0.2 eV (0.87 on average) were 58% off, and 86% had the right sign. So rev-vdW-DF2 missed our pass mark (0.2 eV and 25%, with differences under 50% off and 85% right in sign). RPBE met it. Trends between faces are barely tested. No measured case had a halogen, a precursor or a large ligand, or was on Mo or a silicide.", "That check is of clean faces. Among spectators only two values were checked, water's binding among O on Ru and CO's barrier to burning among O on Rh (with 0.44 of a layer, against the measured 0.5), and the mean absolute error was 0.18 eV (20% of the mean size) in rev-vdW-DF2, 0.33 (37%) in r²SCAN+rVV10, 0.18 (21%) in optB88-vdW and 0.27 (30%) in RPBE. These are too few for a pass.", "A lower arrangement may exist. A fragment that is no step's reactant has seldom had such a start.", "Of 161 random states and tops on covered faces, a search twice as long from another seed found one lower by over 0.1 eV for 29 (18%), by 1.12 eV at most, and only a higher one for 25. It found one for 1 of the 2 that had none.", "In 14 random cases with no spin in the narrower cells, VASP's r²SCAN+rVV10 gave the saddles' heights over their two ends within 0.008 eV of this program's on average (1.0% of their mean size), and 0.04 eV at worst."], "outcome": "The top is a saddle that was converged on DFT's forces, with a negative curvature along its mode. DFT relaxations from its two sides gave the structures before and after it. Those could stop at 0.05 eV/Å, so either may be a shelf and no true minimum.", "top_above_the_reactants_eV": {"covered": {"rev-vdW-DF2": 0.73, "r²SCAN+rVV10": 0.71, "optB88-vdW": 0.79, "RPBE": 1.13, "range": "0.42 eV, 50% of their mean size (0.08 eV without RPBE)"}, "clean": {"rev-vdW-DF2": 0.4, "r²SCAN+rVV10": 0.44, "optB88-vdW": 0.38, "RPBE": 0.38}}, "top_above_the_free_molecule_eV": {"covered": {"rev-vdW-DF2": -0.35, "r²SCAN+rVV10": -0.61, "optB88-vdW": -0.31, "RPBE": 1.13, "range": "1.74 eV, 290% of their mean size (0.30 eV without RPBE)", "signs": "differ, but only by RPBE's"}, "clean": {"rev-vdW-DF2": -1.17, "r²SCAN+rVV10": -1.34, "optB88-vdW": -1.11, "RPBE": -0.36}}, "top_above_the_products_eV": {"covered": {"rev-vdW-DF2": 0.97, "r²SCAN+rVV10": 1.06, "optB88-vdW": 0.87, "RPBE": 1.07, "range": "0.20 eV, 20% of their mean size (0.19 eV without RPBE)"}, "clean": {"rev-vdW-DF2": 0.45, "r²SCAN+rVV10": 0.59, "optB88-vdW": 0.34, "RPBE": 0.42}}, "reaction_energy_eV": {"covered": {"rev-vdW-DF2": -0.23, "r²SCAN+rVV10": -0.35, "optB88-vdW": -0.08, "RPBE": 0.06, "range": "0.41 eV, 228% of their mean size (0.27 eV without RPBE)", "signs": "differ, but only by RPBE's"}, "clean": {"rev-vdW-DF2": -0.06, "r²SCAN+rVV10": -0.15, "optB88-vdW": 0.04, "RPBE": -0.04}}, "rise_of_the_top_from_the_clean_face_eV": {"rev-vdW-DF2": 0.82, "r²SCAN+rVV10": 0.73, "optB88-vdW": 0.8, "RPBE": 1.49, "range": "0.76 eV, 79% of their mean size (0.09 eV without RPBE)", "signs": "agree"}, "entrance": {"about": "A rough estimate of what it costs to get through the layer. PET-MAD pressed the molecule through the layer onto the slab and lifted it off in several ways, and DFT relaxed only the highest point of the lowest one or two, with the height of its centre held and springs that keep its bonds from stretching far, which can raise it. A point whose layer then moved by over 0.8 Å is passed over, so the easiest way in may be lower. It lay 1.9 Å from the slab. That is no saddle, it includes any rearranging of the layer, and the factor has no entropy. In rev-vdW-DF2 it takes 1.0 eV/Å to hold it there, so it's on a steep slope, and the top lies elsewhere. The layer moved by up to 0.5 Å in that relaxation, so a point further in may lie higher.", "above_the_free_molecule_eV": {"r²SCAN+rVV10": 0.01, "optB88-vdW": 0.29, "RPBE": 1.63, "signs": "too near zero to tell"}, "°C": [200, 300, 400], "log10_Boltzmann_factor": {"rev-vdW-DF2": [-2.7, -2.2, -1.9], "r²SCAN+rVV10": [-0.1, -0.1, -0.1], "optB88-vdW": [-3.1, -2.5, -2.2], "RPBE": [-17.3, -14.3, -12.2], "range": [17.2, 14.2, 12.1], "range_without_RPBE": [3.0, 2.4, 2.1]}}, "rates": {"about": "By transition-state theory, at kT/h over the highest in free energy of the top and the two sides, with no tunnelling, diffusion or count of equivalent paths. Where two fragments meet, a constant is per site, and is to be multiplied by both coverages. The adsorbate's atoms vibrate harmonically on a rigid slab, with imaginary modes and those under 50 cm⁻¹ raised to that, which understates the entropy of what is loosely bound. They leave out the layer's own vibrations and the entropy of its arrangements.", "°C": [200, 300, 400], "forward": {"rev-vdW-DF2_zero_point_change_to_the_top_eV": -0.02, "rev-vdW-DF2_prefactor_over_the_top_at_300_°C_per_s": "7.1e+11", "log10_rate_constant_per_s": {"rev-vdW-DF2": [4.2, 5.6, 6.5], "r²SCAN+rVV10": [4.5, 5.8, 6.7], "optB88-vdW": [3.6, 5.1, 6.1], "RPBE": [0.0, 2.1, 3.5], "range": [4.5, 3.7, 3.2], "range_without_RPBE": [0.9, 0.7, 0.6]}}, "backward": {"rev-vdW-DF2_zero_point_change_to_the_top_eV": -0.02, "rev-vdW-DF2_prefactor_over_the_top_at_300_°C_per_s": "4.5e+12", "log10_rate_constant_per_s": {"rev-vdW-DF2": [2.5, 4.3, 5.6], "r²SCAN+rVV10": [1.6, 3.5, 4.9], "optB88-vdW": [3.5, 5.1, 6.3], "RPBE": [1.4, 3.4, 4.8], "range": [2.1, 1.7, 1.5], "range_without_RPBE": [1.9, 1.6, 1.4]}}, "from_the_gas": {"about": "Of an ideal gas that is trapped at every collision, and then either leaves or takes this step, on 15 sites a nm². It assumes a free way to where the path begins, which may be a ready hole in the layer, so the real chance may be orders of magnitude lower, as by the entrance's factor.", "collisions_per_site_and_s_at_10_Pa": [9900.0, 9000.0, 8300.0], "log10_chance_per_collision_if_the_way_in_is_free": {"rev-vdW-DF2": [-1.1, -1.6, -1.9], "r²SCAN+rVV10": [0.0, -0.1, -0.3], "optB88-vdW": [-1.6, -2.0, -2.3], "RPBE": [-16.9, -14.7, -13.0], "range": [16.9, 14.6, 12.7], "range_without_RPBE": [1.6, 1.9, 2.0]}}}, "in_rev-vdW-DF2": {"apart": {"SiH3Cl*": "Si to 1 Co; H to 1 Co", "Cl*": "Cl to 1 Co and 1 Si", "SiH3*": "Si to 2 Co and 2 Si; H to 1 Co"}, "along_the_path": {"before": {"eV_against_the_top_on_the_structures_mesh": -0.59, "parting_Si1–Cl5_Å": 2.14, "bonded": "Si to 1 Co; H to 1 Co"}, "top": {"eV_against_the_top_on_the_structures_mesh": 0.0, "parting_Si1–Cl5_Å": 2.88, "bonded": "Si to 1 Co and 1 Si; H to 1 Co; Cl to 1 Si"}, "after": {"eV_against_the_top_on_the_structures_mesh": -0.05, "parting_Si1–Cl5_Å": 3.28, "bonded": "Si to 1 Co and 1 Si; H to 1 Co; Cl to 1 Si"}}, "at_the_top": {"bonds_to_the_slab_Å": {"Si1–Co(s)": [2.23], "Si1–Si(s)": [2.43], "H2–Co(s)": [1.51], "Cl5–Si(s)": [2.2]}, "own_bonds_Å": {"Si1–H2": 1.84, "Si1–H3": 1.48, "Si1–H4": 1.49}, "bader_charge_e": -0.36, "bader_charges_e": {"Si1": 1.79, "H2": -0.25, "H3": -0.62, "H4": -0.6, "Cl5": -0.68}, "work_function_eV": {"the_layer_alone": 5.52, "with_it": 5.54}, "wavenumbers_cm-1": "117i 126 144 166 263 329 432 506 522 637 779 915 1902 2172 2221", "to_the_nearest_spectators_Å": ["H3–P(l) 2.63", "Si1–F(l) 3.16", "Cl5–P(l) 3.16"], "structure_Å": "Si1 0.00 0.00 1.82; H2 0.30 1.73 1.24; H3 -1.05 -1.00 2.11; H4 0.67 0.38 3.09; Cl5 -2.44 1.50 2.17; Si(s) 1.13 -1.10 -0.03; Co(s) 0.11 1.10 -0.12; Si(s) -2.07 2.08 0.08; P(l) -3.31 -2.35 2.09; F(l) 3.02 -0.45 2.64; P(l) -2.66 4.65 2.00"}}, "doubts": ["Some of these results are doubtful; see the notes after them."], "notes_on_the_results": {"doubts": ["On PET-MAD 6 of 56 starts of SiH3Cl* broke up, so it may split where it reaches the slab, as most of those starts put it in a ready hole in the layer. Its state is only the lowest that stayed whole.", "On PET-MAD 18 of 40 starts of SiH3Cl* on the clean face broke up, so it may split as it lands. Its state is only the lowest that stayed whole."]}, "run_times": ["a search for a fragment's layers with the learned potential PET-MAD (132 atoms): 3,594 s on 16 vCPUs (AMD EPYC).", "anneals by molecular dynamics, and relaxations with a learned potential, and not DFT (116 atoms): 90 s on one shared H100.", "relaxations with a learned potential, and not DFT (116 atoms): 2 s on one shared H100.", "rev-vdW-DF2 relaxation of a slab in our DFT code, 4 runs (116 atoms): 132 to 266 s each on 16 vCPUs (AMD EPYC).", "rev-vdW-DF2 single point on a slab in our DFT code, with a search for lower electronic states, 3 runs (116 to 121 atoms): 25 to 1,498 s each on 16 vCPUs (AMD EPYC, Intel Xeon).", "a search for a fragment's poses with the learned potential PET-MAD (101 atoms): 485 s on 16 vCPUs (AMD EPYC).", "a search for a step's saddles with the learned potential PET-MAD, 2 runs (101 to 121 atoms): 586 to 3,792 s each on 16 vCPUs (AMD EPYC, Intel Xeon).", "a search for a fragment's poses among spectators with the learned potential PET-MAD (121 atoms): 1,042 s on 16 vCPUs (AMD EPYC).", "rev-vdW-DF2 search for a saddle and its ends in our DFT code, with the learned potential PET-MAD choosing the steps (121 atoms): 318 s on 16 vCPUs (AMD EPYC).", "r²SCAN+rVV10 single point on a slab in our DFT code, with a search for lower electronic states, 2 runs (116 to 121 atoms): 162 to 342 s each on 16 vCPUs (AMD EPYC, Intel Xeon).", "optB88-vdW single point on a slab in our DFT code, with a search for lower electronic states, 2 runs (116 to 121 atoms): 63 to 99 s each on 16 vCPUs (AMD EPYC).", "RPBE single point on a slab in our DFT code, with a search for lower electronic states, 2 runs (116 to 121 atoms): 47 to 81 s each on 16 vCPUs (AMD EPYC, Intel Xeon).", "rev-vdW-DF2 force constants of an adsorbate by finite differences in our DFT code (121 atoms): 468 s on 16 vCPUs (AMD EPYC)."]}